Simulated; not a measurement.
{"formula": "RbLiSnSe2", "space_group": "C2/m", "property": "refractive index and optical absorption", "method": {"name": "r²SCAN+rVV10 by independent particles, moved to HSE06's gap, without excitons, local fields, phonons or spin–orbit coupling", "program": "dft", "known_error": "In our tests on 54 crystals with direct gaps over 1.2 eV, it missed the refractive index measured below the gap by 3% on average, while Abbe numbers were about a quarter too high, and absorption near the edge was often only half the measured."}, "notes": ["The onsets share the error of HSE06's gap. In our tests on 150 semiconductors to which it gave 1 to 4 eV, HSE06 missed the measured gap by 0.3 eV on average, and was up to about 1 eV too narrow in ionic ones.", "Coordinates of k are in the reciprocal axes of the conventional cell.", "The remaining notes are on the crystal's structure and ground state.", "The gap in r²SCAN+rVV10 is typically 20 to 30% too narrow, by our tests."], "caution": "Some of these results are doubtful; see the notes after them.", "values": {"refractive_index_at_long_wavelengths": 2.46, "electronic_permittivity": 6.07, "refractive_index_at_589_nm": 2.8, "refractive_index_at_589_nm_by_polarisation": {"along a": 2.5, "along b": 2.66, "perpendicular to the ab plane": 3.2}, "birefringence_at_long_wavelengths": 0.425, "birefringence_at_589_nm": 0.699, "abbe_number": null, "onset_of_direct_absorption_at_1_per_μm_eV": 2.23, "onset_above_band_gap_eV": 0.46, "onset_of_direct_absorption_at_10_per_μm_eV": 2.7, "direct_absorption_at_589_nm_per_μm": 0.78, "efficiency_of_an_ideal_solar_cell_0.5_μm_thick_by_direct_absorption_percent": 16.0}, "structure": {"cell": {"a": 14.661, "b": 4.097, "c": 10.336, "beta": 111.5}, "sites": [["Rb", "4i", 0.107, 0, 0.211], ["Li", "4i", 0.203, 0, 0.9001], ["Sn", "4i", 0.4336, 0, 0.3395], ["Se", "4i", 0.1807, 0, 0.6355], ["Se", "4i", 0.383, 0, 1.0603]], "relaxed_in": "r²SCAN+rVV10", "starting_structure": "a calculated one from the Alexandria database"}, "ground_state": {"method": "r²SCAN+rVV10", "program": "dft", "energy_above_hull_meV_per_atom": 26, "magnetic_order": "none"}, "notes_on_the_results": {"notes": ["Every transition is moved up by 0.31 eV, which makes the least direct gap 1.95 eV, as in HSE06. The band gap in HSE06 is 1.77 eV, and without phonons nothing is absorbed between the two.", "The transition across r²SCAN+rVV10's least direct gap, at a point near k = (0.99, 0, −0.19), is weak: its Kane energy 2|p|²/m is 0.32 eV, as a mean over polarisations. The first transition at that point whose mean Kane energy is 1 eV or more lies 1.36 eV higher.", "Some polarisation reaches 1 per μm at 1.98 eV, and at 2.55 eV all of them do, a spread of 0.57 eV. The first polarisation lies at 48° from c and the last at 25° from c, 72° apart.", "Up to 9 eV, the mean ε₂, smoothed by 0.1 eV, has peaks of 11 at 3.3 eV, 6.6 at 4.8 eV and 7.6 at 5.8 eV.", "Light of 589 nm lies above the direct gap, so the index there is the real part of a complex one, which we haven't tested and which can change fast with the wavelength. The mean index rises by 0.4263 from 656 to 486 nm, for an Abbe number of 4.2, which doesn't count, since the crystal absorbs at or near those wavelengths.", "Sunlight (AM1.5G) offers 20.4 mA/cm² above the band gap of 1.77 eV, of which a film 500 nm thick on a mirror, with no reflection at its front, absorbs 11.9 by direct transitions. With only the radiative loss of a perfect absorber with that gap, a film's efficiency would be 16.0%.", "The remaining notes are on the crystal's structure and ground state.", "The crystal's relaxation moved far from the starting structure.", "The crystal's strongest bonds, judged by their lengths, formed layers before its relaxation, and now form a three-dimensional network."]}, "run_times": {"this_property": ["HSE06 single point with band energies (10 atoms, 60 k-points, bands at 6 k-points): 21 s on 16 vCPUs (Intel Xeon).", "r²SCAN+rVV10 single point with independent-particle optics (10 atoms, 60 k-points, 110 bands, k·p interpolation between the k-points): 69 s on 4 vCPUs (Intel Xeon).", "r²SCAN+rVV10 single point with independent-particle optics (10 atoms, 60 k-points, 1 k-point for the optics, 19 empty bands): 49 s on 4 vCPUs (Intel Xeon).", "Together these used 13 vCPU-minutes."]}}